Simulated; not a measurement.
{"formula": "FeCuZn2", "space_group": "P4/mmm", "property": "relaxed structure and formation energy", "method": {"name": "r²SCAN", "program": "dft", "known_error": "On magnetic metals in our tests, it missed measured formation enthalpies by 0.08 eV per atom and volumes by 2% on average. Its competing phases and elements may have used any of our builds. Put on one zero, their energies agreed within 0.13 meV per atom in nine of ten, but about one magnetic run in fifty ended in another state."}, "notes": ["A learned potential took the relaxation's first steps, and DFT finished it. No distortion of lower symmetry was looked for, except any that an order of spins or orbitals brings, so the crystal may be unstable against one.", "The hull is built from a list of measured and predicted phases of these elements, in the same method. Most of those were relaxed by a learned potential and then loosely by DFT, which in a few left the potential's cell as it was.", "In our tests the cohesive energies of 22 transition metals missed by 0.4 eV per atom on average, and a compound carries its elements' errors in proportion.", "The states at the Fermi level are averaged over about 0.1 eV.", "The formation energy is relative to ferromagnetic bcc Fe, fcc Cu and hcp Zn.", "Our list of phases has no other structure of this formula, so none was compared.", "r²SCAN puts the magnetic metals Cr, Fe and Co too low in energy beside many of their compounds, so one that has been made can seem unstable, most of all where that element is among its competing phases. In our tests, the formation energies of CoSb, Co₂P, Zr₂Co, HfCo₂, FeGe, FeSi and Cr₃Si lay about 0.1 to 0.2 eV per atom above measured ones, but those of Pt's alloys with Cr or Fe (CrPt₃, FePt, FePt₃ and Fe₃Pt) lay about as far below.", "r²SCAN can give a metal moments that are too large, or that the real one lacks, and can choose the wrong order."], "structure": {"cell": {"a": 2.599, "c": 7.411}, "sites": [["Fe", "1a", 0, 0, 0], ["Cu", "1b", 0, 0, 0.5], ["Zn", "2h", 0.5, 0.5, 0.2537]], "relaxed_in": "r²SCAN", "before_relaxation": {"source": "a calculated one from the Alexandria database", "space_group": "P4/mmm", "cell": {"a": 2.594, "c": 7.614}, "sites": [["Fe", "1a", 0, 0, 0], ["Cu", "1b", 0, 0, 0.5], ["Zn", "2h", 0.5, 0.5, 0.2476]]}}, "values": {"formation_energy_eV_per_atom": -0.049, "energy_above_hull_meV_per_atom": 38, "cohesive_energy_eV_per_atom": 2.92, "band_gap_eV": 0.0, "states_at_fermi_level_per_eV_per_atom": 0.4, "unenhanced_sommerfeld_coefficient_mJ_per_K2_per_mol_of_atoms": 0.93, "density_g_per_cm3": 8.3, "volume_Å3_per_atom": 12.51, "magnetic_order": "antiferromagnetic", "kind_of_order_is_decided_in_this_method": true, "net_moment_μB_per_formula_unit": 0.0, "dimensions_of_bonding": 3, "is_polar": false, "nearest_neighbours_Å": {"Cu–Zn": 2.59, "Fe–Fe": 2.6}, "neighbours": {"Fe": "4 Fe at 2.60 Å and 8 Zn at 2.63 Å [cuboctahedron]", "Cu": "8 Zn at 2.59 Å and 4 Cu at 2.60 Å [cuboctahedron]", "Zn": "4 Cu at 2.59 Å, 4 Zn at 2.60 Å and 4 Fe at 2.63 Å [cuboctahedron]"}, "shortest_distances_of_other_pairs_Å": {"Fe–Cu": 3.71}, "lowest_mixture_of_other_formulas": [{"formula": "Cu17Zn35", "space_group": "P1", "share_of_atoms": 0.667, "formation_energy_eV_per_atom": -0.115, "structure_is_from": "the Materials Project"}, {"formula": "Fe", "share_of_atoms": 0.25}, {"formula": "Cu5Zn8", "space_group": "I-43m", "share_of_atoms": 0.083, "formation_energy_eV_per_atom": -0.126, "structure_is_from": "the Materials Project"}], "energy_above_that_mixture_meV_per_atom": 38}, "run_times": {"relaxation_and_ground_state": ["The learned potential PET-OMat, first guess at the structure, which DFT may not use (4 atoms): 9 s on 4 vCPUs (AMD EPYC).", "r²SCAN single point, 13 runs: from 6 s (4 atoms, 243 k-points, spin-polarised) to 50 s (16 atoms, 196 k-points, spin-polarised, light settings) on 4 vCPUs, summing to 3.2 min.", "r²SCAN single point, 5 runs (spin-polarised): from 13 s (16 atoms, 192 k-points, light settings) to 44 s (16 atoms, 1,296 k-points) on 16 vCPUs (AMD EPYC), summing to 1.8 min.", "r²SCAN relaxation (4 atoms, 726 k-points, spin-polarised, 10 steps): 25 s on 4 vCPUs (Intel Xeon).", "r²SCAN relaxation, 6 runs (spin-polarised): from 6 s (8 atoms, 384 k-points, 2 steps) to 97 s (16 atoms, 1,296 k-points, 6 steps) on 16 vCPUs (AMD EPYC), summing to 3.0 min.", "r²SCAN single point (8 atoms, 400 k-points, spin-polarised, light settings): 29 s on 4 vCPUs (AMD EPYC).", "r²SCAN single point with band energies (8 atoms, 2,592 k-points, bands at 213 k-points, spin-polarised): 22 s on 16 vCPUs (AMD EPYC).", "Together these used 1.7 vCPU-hours."]}}